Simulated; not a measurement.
{"material": "amorphous Al₅₈Si₄₂ oxynitride with 18% N", "nominal_atomic_percent": {"Al": 22.58, "N": 10.99, "O": 50.08, "Si": 16.35}, "how_its_cells_were_made": "The learned potential PET-MAD-S 1.6 cooled 6 melts of about 101 atoms (starting temperature 3500 to 4200 K) at 78 to 92 K/ps, with its pressure corrected to DFT's, to 45% of their starting temperature, and then to 300 K in a few ps. VASP, in r²SCAN+rVV10 without spin, then relaxed each glass's atoms and volume at 0 K. Springs kept the hot anions from pairing. So fast a quench leaves more disorder than a real glass has, and the composition may really crystallise or unmix.", "cells": 6, "density": {"method": "The volume that VASP's r²SCAN+rVV10 gave after the learned potential's quench.", "known_error": "It was 4% from the measured density (root mean square) in 45 oxide glasses and dense films.", "g_per_cm3": 2.83}, "thermal_conductivity": {"method": "Calculated by the harmonic theory of Allen and Feldman, in r²SCAN+rVV10 without spin, by our plane-wave PAW DFT code. That relaxed each cell's atoms again at its volume, to 0.003 eV/Å, and found its force constants by perturbation theory, at 500 eV and Γ. They were interpolated to 4×4×4 wavevectors, with the long-ranged forces of the Born charges. A mode's diffusivity sums its couplings to the others by the heat flux, and we gave that sum's delta function a Gaussian's standard deviation of 1.5 to 1.6 meV, which is four spacings of the lower half of the modes. The modes have Bose–Einstein statistics, and the structure is frozen at every temperature. Anharmonicity, the long free paths of sound waves, any electrons' heat and a film's interfaces are left out.", "known_error": "It usually reads low, and it failed its check on films. For about 55 bulk oxide glasses at room temperature, it gave a median 0.8 of the measured value, and 0.65 to 1.1 for eight in ten. About a quarter of those were measured as diffusivities, which we multiplied by our own heat capacities. For 19 oxide and nitride films the median was 0.8 too, but that range was 0.5 to 1.6, and it predicted the changes between one laboratory's films no better than assuming none. In–Zn and In–Ga–Zn oxides read 0.45 to 0.75, and no oxide of Hf or Zr could be checked. Other temperatures are nearly unchecked, and the cold values can be much lower still, as Si₃N₄'s was at 100 K.", "numerical_tests": "In tests on three to fourteen oxide cells each, other k-points, a higher cutoff or HSE06 moved the value at 300 K by under 2%. Twice the atoms moved Al₂O₃'s by 2%, and SiO₂'s by −1 ± 8%. VASP's force constants, with our own sum, agreed within 3% in two cells.", "cautions": ["Some of these results are doubtful; see the notes after them."], "at_300_k_w_per_m_k": 1.15, "its_standard_error_over_the_cells": 0.03, "by_cell_at_300_k_w_per_m_k": {"1": 1.21, "2": 1.12, "3": 1.09, "4": 1.24, "5": 1.07, "6": 1.14}, "thermal_diffusivity_at_300_k_mm2_per_s": 0.537, "by_temperature_w_per_m_k": {"100 K": 0.465, "150 K": 0.716, "200 K": 0.904, "250 K": 1.04, "300 K": 1.15, "400 K": 1.28, "500 K": 1.36, "600 K": 1.41}, "notes_on_the_results": {"cautions": ["In cell 4, halving or doubling the Gaussian changes the value at 100 K by 11%."]}}, "minimum_thermal_conductivity": {"method": "Cahill and Pohl's formula, for comparison, with the speeds of sound from Voigt's averages of VASP's r²SCAN+rVV10 elastic constants. For those a learned potential proposed how the ions follow a strain.", "known_error": "For about 75 oxides and nitrides, the value at 300 K was a median 1.0 times the measured one, and 0.7 to 1.6 for eight in ten. Such cells' Young's moduli average about a fifth under the measured ones, so the speeds are probably a tenth low.", "longitudinal_and_transverse_speeds_km_per_s": [7.57, 4.29], "at_300_k_w_per_m_k": 1.3, "at_high_temperature_w_per_m_k": 1.7}, "thermodynamics": {"method": "Our harmonic sums over the same r²SCAN+rVV10 modes of our DFT code, at constant volume.", "known_error": "They weren't checked against measurements. They leave out anharmonicity, expansion, the glass transition and the configurational entropy.", "heat_capacity_j_per_g_k": {"100 K": 0.226, "150 K": 0.389, "200 K": 0.534, "250 K": 0.655, "300 K": 0.755, "400 K": 0.899, "500 K": 0.992, "600 K": 1.05}, "vibrational_entropy_at_300_k_j_per_k_and_mole_of_atoms": 12.9, "zero_point_energy_mev_per_atom": 98.4}, "vibrations": {"method": "Our sums over the same harmonic r²SCAN+rVV10 modes and Allen–Feldman diffusivities of our DFT code, with the cells pooled. A participation ratio is 1 where all atoms share a mode's energy equally.", "known_error": "They weren't checked against measurements. In four cells of various glasses, VASP's wavenumbers agreed within about 5 cm⁻¹ (root mean square). So small a cell describes the lowest band poorly, and overstates a localised mode's participation ratio.", "columns": ["per cent of the modes", "their mean diffusivity in mm²/s", "per cent of the conductivity at 300 K", "their mean participation ratio at Γ", "per cent of the infrared intensity at Γ, by the Born charges of every cell"], "by_wavenumber_per_cm": {"0 to 100": [2.7, 1.22, 10.0, 0.34, 0.3], "100 to 200": [10.6, 0.726, 22.5, 0.47, 1.2], "200 to 300": [13.6, 0.621, 22.9, 0.48, 2.8], "300 to 400": [13.9, 0.555, 18.7, 0.47, 5.9], "400 to 500": [11.3, 0.451, 10.7, 0.47, 8.7], "500 to 600": [9.5, 0.379, 6.3, 0.4, 9.4], "600 to 700": [9.4, 0.299, 4.0, 0.35, 13.4], "700 to 800": [8.4, 0.233, 2.3, 0.27, 13.1], "800 to 900": [6.0, 0.196, 1.1, 0.18, 14.1], "900 to 1000": [5.5, 0.188, 0.7, 0.13, 11.5], "1000 to 1100": [5.7, 0.192, 0.6, 0.13, 12.6], "1100 to 1200": [3.1, 0.235, 0.3, 0.09, 6.4], "1200 to 1300": [0.3, 0.094, 0.0, 0.02, 0.7]}}, "dielectric_response": {"method": "Perturbation theory in r²SCAN+rVV10 by our DFT code, on a shifted 2×2×2 mesh, with the ions' part from the harmonic modes at Γ. One soft mode can dominate that part in a cell, so these are medians over every cell.", "known_error": "These weren't themselves checked against measurements. In 356 oxide cells both constants were a median 2% above those of a method in VASP, whose static constant erred by about 25% against measured oxides. That one was 1.6 to 1.8 times too high for five of nine films with much La or Zr, and only 0.4 to 0.6 of the four highest measured constants, those of Nb₂O₅, SrTa₂O₆, LaLuO₃ and a bismuth borate.", "electronic_dielectric_constant": 2.8, "static_dielectric_constant": 7.02, "mean_born_charges_e": {"Al": 2.74, "N": -2.1, "O": -1.79, "Si": 3.14}}, "run_times": ["r²SCAN+rVV10 relaxation, perturbation theory with a field and Allen–Feldman sums in our DFT code, 6 runs (100 to 103 atoms): 381 to 469 s each on 16 vCPUs (AMD EPYC)."]}